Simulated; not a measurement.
{"material": "amorphous Si₁O₀.₄₄N₁.₀₄ on monolayer MoS₂", "family": "amorphous insulators on monolayer channels", "design": {"channel": "MoS2", "host": "Si", "guest": null, "share": 0.5, "nitrogen": 0.7}, "what": "one periodic stack of amorphous Si₁O₀.₄₄N₁.₀₄ and monolayer MoS₂, with two interfaces", "formula": "Mo12H8N60O26S24Si56", "method": "A stack is periodic, with one perfect trigonal prismatic sheet of 12 formula units between the two faces of a film of the insulator. The film was melted and quenched alone by the learned potential PET-MAD, with every mass set to 25 u, and four hydrogens on each face, which extra anions balance (two H₂O in an oxide). Restraints kept it within 21 Å, the anions apart, and each hydrogen on an anion near its face. That potential, with D3's dispersion, laid the sheet on the film and set the stack's height. Then r²SCAN+rVV10 relaxed its atoms for up to about eight steps at Γ, and r²SCAN at one other k-point lined up the sheet and the film's middle by the potentials at their atoms. The insulator's edges are medians over 5 cells of the glass alone, which PET-MAD quenched and r²SCAN relaxed. They are from PBE0 with 1/ε∞ of exact exchange, in one snapshot of PET-MAD's zero-point and 300 K vibrations. The sheet is cut from the 2H crystal, as r²SCAN+rVV10 relaxes that. Its edges are the free sheet's in HSE06, each moved as spin–orbit coupling moves r²SCAN's. The code is our DFT code, but for the crystal, the spin–orbit shifts and the glass's ε∞, which are VASP's.", "check_against_measurements": {"summary": "This method failed its check, against 20 barriers for holes by photoemission on MoS₂ and WS₂ of one or more layers. A change of insulator was 1.31 eV off (root mean square), where 0.5 was allowed and predicting no change gives 1.28. The values were 1.0 eV off, and the worst, one each of TiO₂ and ZnO, 2.5 eV. Three changes of channel on silica were 0.95 eV off, against 0.57. Six conduction edges by internal photoemission were from 0.4 eV too low to 1.4 eV too high. These figures are from before hydrogen was tethered to the anions in the melt. The channel's gap, which the barrier for electrons subtracts, is unchecked, as are the density, the permittivity and the bonds.", "properties": {}}, "caveats": ["The barriers rest on the dipoles of the film's faces, which the potential and the assumed amount of hydrogen set, and the standard errors leave that out. The potential feels no long-range field, and nothing keeps a film unpolarised. So a stack's barriers are for the film's middle, between faces whose own can differ by 2 eV. An insulator that is grown on a sheet may meet it quite differently, and its screening of the sheet's gap isn't included.", "A stack has a gap if r²SCAN gives it over 0.3 eV at its one k-point. The others are averaged in, and the mean is unsound if they are the majority.", "By our own rule, a cell is partly crystallised if its cations' strongest Bragg peak is over half a perfect crystal's. Glassy ones have 0.15 to 0.4 of it, and some lie between.", "The hybrid's gaps of these glasses can miss those of real films by about 2 eV either way. Silica's is 9.9 eV against a measured 8.9 (Afanas'ev and Stesmans, 2000).", "The quick quench leaves defects in some films, such as molecules of water, or silicon with under four anions."], "this_stack": {"electron_barrier_ev": null, "hole_barrier_ev": null, "r2scan_gap_at_one_k_point_ev": 0.275}, "mean_of_all_stacks": {"electron_barrier_ev": null, "hole_barrier_ev": null, "percent_with_a_gap": 43.75}, "partly_crystallised": false, "strongest_bragg_peak_of_the_cations": 0.33, "closest_pair_across_without_hydrogen": {"atoms": "S–O", "angstrom": 2.92}, "hydrogens_on_no_anion": 0, "oxygens_with_two_or_more_hydrogens": 0, "silicons_with_under_four_anions": 3, "quench_ps": 13.8, "structure_from_learned_potential": {"lattice_angstrom": [[11.0, 0.0, 0.0], [-5.5, 9.526, 0.0], [0.0, 0.0, 27.406]], "sites_fractional": [["Mo", 0.1808, 0.66, 0.0633], ["S", 0.8497, 0.3294, 0.0057], ["S", 0.847, 0.3264, 0.1193], ["Mo", 0.3453, 0.9918, 0.0624], ["S", 0.0141, 0.661, 0.0069], ["S", 0.014, 0.6598, 0.1202], ["Mo", 0.1796, 0.16, 0.0634], ["S", 0.8475, 0.8269, 0.007], ["S", 0.848, 0.8277, 0.1206], ["Mo", 0.3473, 0.494, 0.0633], ["S", 0.0135, 0.16, 0.0066], ["S", 0.0138, 0.1614, 0.1201], ["Mo", 0.5148, 0.8275, 0.0629], ["S", 0.1812, 0.4943, 0.0065], ["S", 0.1806, 0.4937, 0.1199], ["Mo", 0.5142, 0.329, 0.0622], ["S", 0.1773, 0.992, 0.0069], ["S", 0.181, 0.9943, 0.1201], ["Mo", 0.6811, 0.6609, 0.0637], ["S", 0.3459, 0.3269, 0.0066], ["S", 0.3475, 0.3271, 0.1198], ["Mo", 0.8471, 0.9938, 0.0636], ["S", 0.5149, 0.6603, 0.0066], ["S", 0.5141, 0.6615, 0.1201], ["Mo", 0.6842, 0.1604, 0.0614], ["S", 0.3469, 0.8256, 0.0061], ["S", 0.3479, 0.8277, 0.1196], ["Mo", 0.8473, 0.4936, 0.0632], ["S", 0.5139, 0.1605, 0.0057], ["S", 0.5175, 0.161, 0.116], ["Mo", 0.0134, 0.8267, 0.0639], ["S", 0.6819, 0.4961, 0.0063], ["S", 0.6799, 0.493, 0.1199], ["Mo", 0.0144, 0.3273, 0.0629], ["S", 0.6818, 0.9922, 0.0057], ["S", 0.6805, 0.9953, 0.1194], ["Si", 0.6206, 0.4936, 0.489], ["N", 0.3157, 0.4254, 0.4723], ["N", 0.5598, 0.1635, 0.3012], ["Si", 0.3548, 0.7884, 0.6545], ["Si", 0.9064, 0.3018, 0.4479], ["O", 0.638, 0.7114, 0.762], ["O", 0.5993, 0.3562, 0.7163], ["N", 0.4908, 0.684, 0.5218], ["N", 0.9922, 0.984, 0.5794], ["Si", 0.6116, 0.8634, 0.657], ["N", 0.9702, 0.9387, 0.2859], ["N", 0.2872, 0.2069, 0.5852], ["O", 0.0755, 0.1281, 0.4988], ["Si", 0.8136, 0.4834, 0.3473], ["O", 0.0255, 0.7359, 0.4463], ["Si", 0.7092, 0.3268, 0.4423], ["Si", 0.4374, 0.2533, 0.5506], ["O", 0.95, 0.1059, 0.6701], ["N", 0.2745, 0.9909, 0.2899], ["Si", 0.907, 0.2758, 0.3372], ["Si", 0.6713, 0.0358, 0.4919], ["Si", 0.8321, 0.8284, 0.5822], ["N", 0.2924, 0.7503, 0.787], ["O", 0.8974, 0.65, 0.3616], ["Si", 0.302, 0.0223, 0.6869], ["N", 0.6299, 0.8866, 0.4606], ["O", 0.8953, 0.2365, 0.3939], ["N", 0.4088, 0.4691, 0.7327], ["N", 0.768, 0.9197, 0.2308], ["N", 0.8241, 0.6788, 0.5989], ["N", 0.2405, 0.918, 0.5701], ["Si", 0.4036, 0.0258, 0.538], ["Si", 0.159, 0.2719, 0.4664], ["O", 0.3556, 0.2591, 0.6769], ["N", 0.5504, 0.6284, 0.2904], ["N", 0.7906, 0.6631, 0.2415], ["Si", 0.4921, 0.4, 0.695], ["N", 0.4018, 0.1824, 0.3705], ["N", 0.9302, 0.4441, 0.3219], ["N", 0.7747, 0.4214, 0.5996], ["N", 0.2754, 0.3279, 0.8852], ["Si", 0.6592, 0.5695, 0.2807], ["N", 0.7479, 0.192, 0.6478], ["Si", 0.4374, 0.786, 0.4866], ["N", 0.3025, 0.0872, 0.8983], ["N", 0.3894, 0.6834, 0.4239], ["N", 0.8041, 0.8417, 0.5206], ["N", 0.4941, 0.9586, 0.5098], ["Si", 0.0562, 0.7464, 0.3879], ["Si", 0.292, 0.2539, 0.3727], ["N", 0.0192, 0.6302, 0.5411], ["Si", 0.2407, 0.1688, 0.8637], ["N", 0.5074, 0.9604, 0.254], ["Si", 0.3298, 0.9993, 0.3514], ["O", 0.884, 0.2377, 0.7369], ["N", 0.0728, 0.7909, 0.7775], ["Si", 0.3824, 0.5234, 0.3161], ["N", 0.786, 0.1086, 0.3085], ["Si", 0.3828, 0.444, 0.8397], ["O", 0.4144, 0.1525, 0.2141], ["O", 0.7363, 0.6103, 0.6899], ["N", 0.2315, 0.3965, 0.6524], ["Si", 0.5622, 0.2768, 0.3426], ["Si", 0.9698, 0.4116, 0.7412], ["N", 0.1604, 0.2063, 0.7343], ["O", 0.2887, 0.5181, 0.8208], ["Si", 0.3363, 0.3379, 0.6274], ["O", 0.1809, 0.2072, 0.4167], ["N", 0.1484, 0.9179, 0.368], ["N", 0.7012, 0.3366, 0.3805], ["N", 0.5524, 0.5425, 0.84], ["N", 0.4374, 0.9225, 0.3576], ["Si", 0.6498, 0.761, 0.4876], ["O", 0.5842, 0.3488, 0.4608], ["N", 0.5983, 0.6071, 0.4509], ["N", 0.4624, 0.7288, 0.6873], ["O", 0.3732, 0.1364, 0.506], ["N", 0.5127, 0.9248, 0.6283], ["Si", 0.2274, 0.3783, 0.7146], ["N", 0.8851, 0.4558, 0.6974], ["Si", 0.2362, 0.851, 0.7544], ["O", 0.7006, 0.9707, 0.7016], ["N", 0.4994, 0.43, 0.5369], ["Si", 0.4224, 0.543, 0.4269], ["N", 0.2757, 0.8503, 0.6933], ["N", 0.0108, 0.521, 0.7951], ["Si", 0.8216, 0.1304, 0.6898], ["Si", 0.6818, 0.6266, 0.6356], ["Si", 0.2331, 0.1421, 0.7745], ["N", 0.0874, 0.3578, 0.3287], ["Si", 0.3897, 0.5055, 0.5271], ["Si", 0.8732, 0.0517, 0.269], ["N", 0.1825, 0.1708, 0.3233], ["N", 0.7313, 0.1965, 0.4657], ["O", 0.0189, 0.1924, 0.2517], ["Si", 0.939, 0.6372, 0.7988], ["Si", 0.5701, 0.1075, 0.6276], ["Si", 0.9974, 0.8915, 0.795], ["N", 0.1198, 0.0492, 0.8226], ["Si", 0.0504, 0.0596, 0.6985], ["N", 0.6581, 0.4447, 0.312], ["O", 0.8185, 0.0846, 0.5266], ["N", 0.3067, 0.624, 0.3223], ["O", 0.2584, 0.4568, 0.5653], ["N", 0.2902, 0.0362, 0.7497], ["N", 0.5219, 0.1627, 0.5754], ["Si", 0.5007, 0.6443, 0.7291], ["N", 0.387, 0.4425, 0.3707], ["Si", 0.3393, 0.7382, 0.3726], ["Si", 0.8561, 0.373, 0.6369], ["O", 0.2721, 0.7259, 0.5096], ["Si", 0.1304, 0.9969, 0.313], ["N", 0.8658, 0.7502, 0.826], ["Si", 0.5911, 0.0274, 0.3094], ["N", 0.5159, 0.4791, 0.6381], ["Si", 0.1917, 0.5683, 0.7901], ["Si", 0.1478, 0.2795, 0.2906], ["N", 0.1533, 0.6679, 0.3731], ["Si", 0.8557, 0.8403, 0.2434], ["N", 0.2401, 0.6684, 0.6116], ["N", 0.7725, 0.5374, 0.7772], ["Si", 0.9285, 0.0235, 0.5261], ["Si", 0.4273, 0.0634, 0.2582], ["N", 0.1483, 0.4666, 0.737], ["O", 0.0128, 0.4028, 0.6189], ["O", 0.0478, 0.3279, 0.4719], ["O", 0.3011, 0.4067, 0.2725], ["Si", 0.1189, 0.53, 0.3334], ["O", 0.3429, 0.2718, 0.8118], ["O", 0.4614, 0.1104, 0.6676], ["N", 0.8921, 0.4503, 0.4482], ["Si", 0.1818, 0.4871, 0.6128], ["Si", 0.1904, 0.7365, 0.5584], ["Si", 0.9442, 0.6003, 0.4826], ["Si", 0.1613, 0.0237, 0.5961], ["Si", 0.8501, 0.5633, 0.5665], ["N", 0.1498, 0.0102, 0.66], ["Si", 0.6938, 0.6309, 0.806], ["N", 0.6977, 0.7942, 0.6262], ["N", 0.7869, 0.5643, 0.5081], ["O", 0.9652, 0.9424, 0.7416], ["Si", 0.7592, 0.4905, 0.7182], ["H", 0.4743, 0.1726, 0.1857], ["H", 0.5611, 0.7074, 0.2679], ["H", 0.4654, 0.8625, 0.2404], ["H", 0.8488, 0.6208, 0.2295], ["H", 0.2673, 0.9836, 0.8955], ["H", 0.2534, 0.3528, 0.9181], ["H", 0.3959, 0.7911, 0.7942], ["H", 0.3723, 0.1344, 0.9255]]}, "structure_after_r2scan": {"lattice_angstrom": [[11.0, 0.0, 0.0], [-5.5, 9.526, 0.0], [0.0, 0.0, 27.406]], "sites_fractional": [["Mo", 0.2051, 0.6527, 0.0653], ["S", 0.8741, 0.3212, 0.0073], ["S", 0.8715, 0.3184, 0.1216], ["Mo", 0.371, 0.9854, 0.0649], ["S", 0.0386, 0.6533, 0.0084], ["S", 0.0378, 0.6515, 0.1225], ["Mo", 0.2051, 0.1524, 0.0653], ["S", 0.8716, 0.8189, 0.0087], ["S", 0.8721, 0.8202, 0.1229], ["Mo", 0.3721, 0.4866, 0.0652], ["S", 0.0387, 0.1523, 0.0081], ["S", 0.0386, 0.1531, 0.1222], ["Mo", 0.5389, 0.8201, 0.0651], ["S", 0.2058, 0.4868, 0.0082], ["S", 0.2051, 0.4859, 0.1222], ["Mo", 0.5387, 0.3202, 0.0644], ["S", 0.2029, 0.9843, 0.0088], ["S", 0.2053, 0.9859, 0.1224], ["Mo", 0.7049, 0.6528, 0.0657], ["S", 0.3711, 0.3195, 0.0081], ["S", 0.3724, 0.32, 0.1219], ["Mo", 0.8717, 0.9862, 0.0653], ["S", 0.5391, 0.6531, 0.0084], ["S", 0.5381, 0.6534, 0.1225], ["Mo", 0.7073, 0.1529, 0.0634], ["S", 0.3714, 0.8189, 0.0081], ["S", 0.372, 0.82, 0.1222], ["Mo", 0.8716, 0.4858, 0.0649], ["S", 0.5378, 0.1524, 0.0072], ["S", 0.5425, 0.1531, 0.1194], ["Mo", 0.0381, 0.8189, 0.0658], ["S", 0.7056, 0.4877, 0.008], ["S", 0.7044, 0.4847, 0.1221], ["Mo", 0.039, 0.3197, 0.065], ["S", 0.7059, 0.9845, 0.0074], ["S", 0.7054, 0.988, 0.1216], ["Si", 0.6145, 0.4941, 0.488], ["N", 0.309, 0.4257, 0.4712], ["N", 0.5513, 0.166, 0.2989], ["Si", 0.3498, 0.7897, 0.6541], ["Si", 0.9029, 0.3056, 0.4469], ["O", 0.6332, 0.7125, 0.7625], ["O", 0.5941, 0.3562, 0.7154], ["N", 0.4841, 0.6844, 0.5207], ["N", 0.9862, 0.9858, 0.5789], ["Si", 0.6061, 0.8656, 0.6573], ["N", 0.9603, 0.9406, 0.2863], ["N", 0.2815, 0.2089, 0.5848], ["O", 0.0681, 0.1262, 0.4972], ["Si", 0.8052, 0.4846, 0.3483], ["O", 0.022, 0.7391, 0.4463], ["Si", 0.7038, 0.3274, 0.4415], ["Si", 0.4318, 0.2542, 0.5506], ["O", 0.944, 0.1075, 0.6703], ["N", 0.2655, 0.9941, 0.2879], ["Si", 0.8981, 0.2789, 0.3362], ["Si", 0.6662, 0.0375, 0.4912], ["Si", 0.8254, 0.8299, 0.5821], ["N", 0.2875, 0.7531, 0.7871], ["O", 0.8879, 0.651, 0.3627], ["Si", 0.2965, 0.0239, 0.6864], ["N", 0.6234, 0.8875, 0.4601], ["O", 0.898, 0.242, 0.3928], ["N", 0.4042, 0.4704, 0.7329], ["N", 0.7564, 0.9167, 0.2316], ["N", 0.8165, 0.6793, 0.5981], ["N", 0.2351, 0.9194, 0.5698], ["Si", 0.3982, 0.027, 0.5378], ["Si", 0.1519, 0.272, 0.4658], ["O", 0.3496, 0.2615, 0.6768], ["N", 0.541, 0.6298, 0.2896], ["N", 0.7821, 0.6612, 0.242], ["Si", 0.4877, 0.4019, 0.6947], ["N", 0.3934, 0.1834, 0.3685], ["N", 0.9226, 0.4487, 0.3221], ["N", 0.7695, 0.4222, 0.5991], ["N", 0.2715, 0.3308, 0.8846], ["Si", 0.6491, 0.5691, 0.2814], ["N", 0.7422, 0.194, 0.648], ["Si", 0.4317, 0.7885, 0.4866], ["N", 0.2994, 0.0941, 0.9], ["N", 0.3825, 0.6851, 0.4223], ["N", 0.7983, 0.8422, 0.5202], ["N", 0.4891, 0.9611, 0.5089], ["Si", 0.0482, 0.7479, 0.3877], ["Si", 0.2842, 0.2559, 0.3716], ["N", 0.0132, 0.6313, 0.5403], ["Si", 0.2384, 0.1723, 0.8628], ["N", 0.4989, 0.963, 0.2522], ["Si", 0.3218, 0.0004, 0.3497], ["O", 0.8789, 0.2399, 0.737], ["N", 0.0687, 0.7932, 0.7775], ["Si", 0.3732, 0.5237, 0.3148], ["N", 0.7765, 0.1101, 0.3076], ["Si", 0.3786, 0.4475, 0.8389], ["O", 0.4086, 0.1543, 0.2112], ["O", 0.7287, 0.6098, 0.6896], ["N", 0.2254, 0.3984, 0.6522], ["Si", 0.5551, 0.2777, 0.3419], ["Si", 0.965, 0.4138, 0.7411], ["N", 0.1544, 0.208, 0.7346], ["O", 0.2847, 0.5219, 0.8208], ["Si", 0.3306, 0.3399, 0.6272], ["O", 0.1714, 0.2095, 0.415], ["N", 0.1406, 0.9183, 0.3662], ["N", 0.6951, 0.3312, 0.3792], ["N", 0.5488, 0.545, 0.841], ["N", 0.4311, 0.9246, 0.355], ["Si", 0.6438, 0.7617, 0.4868], ["O", 0.5786, 0.3513, 0.4583], ["N", 0.5914, 0.6078, 0.4499], ["N", 0.457, 0.7302, 0.6874], ["O", 0.3676, 0.1374, 0.5057], ["N", 0.5076, 0.9267, 0.6284], ["Si", 0.2229, 0.3798, 0.7145], ["N", 0.8813, 0.459, 0.6972], ["Si", 0.2315, 0.8531, 0.754], ["O", 0.6948, 0.9725, 0.7022], ["N", 0.4935, 0.4305, 0.5357], ["Si", 0.4157, 0.5446, 0.4262], ["N", 0.2704, 0.8518, 0.693], ["N", 0.0059, 0.5235, 0.7951], ["Si", 0.8155, 0.1319, 0.69], ["Si", 0.6752, 0.6277, 0.6353], ["Si", 0.2291, 0.1447, 0.7739], ["N", 0.0767, 0.3602, 0.3239], ["Si", 0.3835, 0.5057, 0.5266], ["Si", 0.8649, 0.052, 0.2689], ["N", 0.1741, 0.173, 0.3221], ["N", 0.7284, 0.1987, 0.4647], ["O", 0.0105, 0.1897, 0.2496], ["Si", 0.9339, 0.639, 0.7978], ["Si", 0.5647, 0.109, 0.6275], ["Si", 0.9931, 0.8933, 0.7951], ["N", 0.1173, 0.0516, 0.8227], ["Si", 0.0447, 0.0614, 0.6985], ["N", 0.6492, 0.4465, 0.3136], ["O", 0.8125, 0.0848, 0.5257], ["N", 0.297, 0.6236, 0.3213], ["O", 0.2523, 0.4569, 0.5647], ["N", 0.2852, 0.0378, 0.7494], ["N", 0.517, 0.1645, 0.575], ["Si", 0.4953, 0.6461, 0.7296], ["N", 0.3792, 0.4438, 0.3692], ["Si", 0.3321, 0.7396, 0.3713], ["Si", 0.8511, 0.3748, 0.6366], ["O", 0.2665, 0.7284, 0.5089], ["Si", 0.1216, 0.9992, 0.3125], ["N", 0.861, 0.7523, 0.8258], ["Si", 0.5822, 0.0296, 0.3081], ["N", 0.51, 0.4794, 0.6374], ["Si", 0.1865, 0.5709, 0.7898], ["Si", 0.1393, 0.2797, 0.2886], ["N", 0.1467, 0.6726, 0.371], ["Si", 0.8434, 0.837, 0.2458], ["N", 0.2347, 0.6696, 0.6111], ["N", 0.7668, 0.5395, 0.7769], ["Si", 0.9222, 0.0235, 0.5258], ["Si", 0.4188, 0.0657, 0.2566], ["N", 0.1432, 0.4676, 0.7375], ["O", 0.0069, 0.4034, 0.6183], ["O", 0.041, 0.328, 0.4725], ["O", 0.2929, 0.4073, 0.2707], ["Si", 0.1108, 0.5322, 0.3324], ["O", 0.34, 0.2739, 0.8118], ["O", 0.4554, 0.1123, 0.6671], ["N", 0.887, 0.4534, 0.4462], ["Si", 0.1761, 0.4879, 0.6124], ["Si", 0.1848, 0.7379, 0.5581], ["Si", 0.9388, 0.602, 0.4821], ["Si", 0.1554, 0.0258, 0.596], ["Si", 0.844, 0.5641, 0.566], ["N", 0.1435, 0.0119, 0.6599], ["Si", 0.6889, 0.6329, 0.8057], ["N", 0.6921, 0.7959, 0.6264], ["N", 0.7807, 0.5641, 0.5072], ["O", 0.9603, 0.945, 0.7422], ["Si", 0.7535, 0.4913, 0.718], ["H", 0.4897, 0.1999, 0.1904], ["H", 0.5512, 0.7072, 0.2666], ["H", 0.4587, 0.8654, 0.2385], ["H", 0.8508, 0.6258, 0.2375], ["H", 0.2808, 0.9959, 0.8942], ["H", 0.2396, 0.3556, 0.9156], ["H", 0.3919, 0.7931, 0.7924], ["H", 0.3786, 0.1493, 0.9235]]}, "definitions": "The barrier for holes is the channel's valence edge less the insulator's, and that for electrons is the insulator's conduction edge less the channel's. By our own rule, the glass's valence edge passes over one filled level for every 20 anions, which in oxides usually puts it 0.2 to 0.7 eV under the highest, and with nitrogen can put it further. Its conduction edge passes over up to as many empty levels that are spread over fewer than ten atoms.", "notes_on_the_results": {"why_null": "Most of this design's stacks have no gap, so charge can cross their interfaces and pin the line-up. The mean barriers are left null, as are those of each stack with no gap."}, "run_times": ["r²SCAN and HSE06 on the channel in our DFT code, 2 runs (3 to 12 atoms): 8 to 30 s each on 16 vCPUs (AMD EPYC, Intel Xeon).", "melt, quench and vibrations of the glass with PET-MAD, 6 runs (129 atoms): 2,822 to 3,154 s each on 4 vCPUs (AMD EPYC).", "r²SCAN relaxation of the glass in our DFT code, 5 runs (129 atoms): 83 to 142 s each on 16 vCPUs (AMD EPYC, Intel Xeon).", "levels of the glass in our DFT code, once with HSE06 and twice with dielectric-dependent PBE0, 5 runs (129 atoms): 141 to 441 s each on 16 vCPUs (AMD EPYC, Intel Xeon).", "r²SCAN relaxation of the glass in our DFT code, with no result: 363 s on 16 vCPUs (Intel Xeon).", "melt and quench of the film with PET-MAD, 16 runs (150 atoms): 1,749 to 3,215 s each on 4 vCPUs (AMD EPYC).", "relaxation of the sheet on the film with PET-MAD and D3, 16 runs (186 atoms): 266 to 916 s each on 4 vCPUs (AMD EPYC, Intel Xeon).", "r²SCAN+rVV10 relaxation of the stack in our DFT code, 16 runs (186 atoms): 59 to 168 s each on 16 vCPUs (AMD EPYC)."]}